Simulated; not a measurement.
{"formula": "MnF2", "space_group": "P4_2/mnm", "property": "relaxed structure and ground state", "method": {"name": "rev-vdW-DF2", "program": "VASP 6.6.1", "in_general": "The crystal is relaxed with density functional theory in VASP, a plane-wave PAW code, using rev-vdW-DF2, a nonlocal van der Waals functional, with spin. DFT starts from a learned potential's guess (PET-MAD or PET-OMat) where that lies near the starting structure, and from the starting structure too where the guess goes far. A few collinear magnetic orders are tried wherever a moment survives, and the relaxation keeps the starting symmetry unless such an order lowers it. All this is at 0 K, for perfectly ordered crystals, without zero-point energy, spin–orbit coupling or a Hubbard U. VASP gives the energies, forces and stresses, and our own optimiser moves the atoms and the cell, with the stress corrected for the finite cutoff.", "caveats": ["This functional's exchange is a GGA's, which makes a magnetic insulator's gap far too narrow, or closes it. In our test rev-vdW-DF2 gave NiCl₂ 1.0 eV, where HSE06 gave 4.2."]}, "notes": ["This functional's exchange is a GGA's, which makes a magnetic insulator's gap far too narrow, or closes it. In our test rev-vdW-DF2 gave NiCl₂ 1.0 eV, where HSE06 gave 4.2."], "structure": {"cell": {"a": 4.888, "c": 3.307}, "sites": [["Mn", "2a", 0, 0, 0], ["F", "4f", 0.3033, 0.3033, 0]], "relaxed_in": "rev-vdW-DF2", "starting_structure": "a measured one from the Crystallography Open Database", "before_relaxation": {"space_group": "P4_2/mnm", "cell": {"a": 4.874, "c": 3.311}, "sites": [["Mn", "2a", 0, 0, 0], ["F", "4f", 0.3053, 0.3053, 0]]}}, "values": {"volume_Å3_per_atom": 13.17, "density_g_per_cm3": 3.91, "formation_energy_eV_per_atom": -2.418, "band_gap_eV": 2.16, "least_direct_gap_eV": 2.22, "magnetic_order": "antiferromagnetic", "net_spin_moment_μB_per_formula_unit": 0.0, "largest_atomic_spin_moment_μB": 4.14}, "measured": ["Measured at an unlisted temperature: a = 4.874 Å and c = 3.311 Å (Baur and Khan, Acta Crystallographica B, 1971; COD 9007535). The relaxed volume is 0.5% larger. In the measured cell, the relaxed fractional coordinates put every atom within 0.02 Å of its measured place."], "notes_on_the_results": {"notes": ["Relaxed MnF₂: space group P4_2/mnm, 6 atoms in the primitive cell, 13.17 Å³ per atom, 3.91 g/cm³", "Neighbours: Mn has 6 F (2 at 2.10 and 4 at 2.14 Å) [MnF₆ octahedron, angles 79 to 101°]. F has 3 Mn (1 at 2.10 and 2 at 2.14 Å). The shortest Mn–Mn distance is 3.31 Å.", "Formation energy: −2.418 eV per atom, from antiferromagnetic γ-Mn (space group I4/mmm, not its usual form) and F₂ molecules.", "Magnetism: antiferromagnetic, with no net moment. Spins are parallel out to 3.31 Å, and opposed in all of the Mn–Mn pairs at 3.83 Å and in none at 4.89 Å. The spins form alternating (100) layers, 2.4 Å apart. The moments within atomic spheres, whose radii are about 0.4 of each atom's shortest bond and so grow with it, are Mn ±4.14, F ±0.03 μB.", "This is the lowest state found from nine collinear starts. On the structure relaxed from parallel spins, rougher runs with fewer k-points give the states these energies in meV per Mn, by the share of Mn–Mn pairs that are opposed: this order (none at 3.33 Å, all at 3.84 Å and none at 4.90 Å), −55; half at 3.33 Å, 3/4 at 3.84 Å and none at 4.90 Å, −42; all at 3.33 Å, half at 3.84 Å and all at 4.90 Å, −34; all at 3.33 Å, half at 3.84 Å and half at 4.90 Å, −34; parallel, 0. With each relaxed and with the full k-points, this state lies 56 meV per Mn below parallel spins. The list leaves out further states, from −34 up.", "Band gap (rev-vdW-DF2): 2.16 eV, indirect, from X to Γ. The least direct gap is 2.22 eV, at Γ."]}, "run_times": {"this_calculation": ["VASP, rev-vdW-DF2 single point, 12 runs (spin-polarised): from 22 s (6 atoms, 54 k-points, light settings) to 1.9 min (12 atoms, 32 k-points, light settings) on 16 vCPUs (AMD EPYC), summing to 10 min.", "VASP, rev-vdW-DF2 single point, 2 runs (24 atoms, 18 k-points, spin-polarised, light settings): 85 s to 1.8 min each on 32 vCPUs.", "The learned potential PET-OMat, finite-difference Hessian to precondition DFT's relaxation, 2 runs (6 atoms): 6 to 9 s each on 4 vCPUs.", "VASP, rev-vdW-DF2 relaxation, 2 runs (6 atoms, 54 k-points, spin-polarised, 3 steps): 62 to 69 s each on 16 vCPUs (AMD EPYC).", "VASP, rev-vdW-DF2 single point with band energies (6 atoms, 250 k-points, bands at 194 k-points, spin-polarised): 2.1 min on 16 vCPUs (Intel Xeon).", "Together these used 5.6 vCPU-hours."]}}